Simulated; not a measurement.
{"formula": "BiMg2O2(AsO4)", "space_group": "Cmcm", "property": "orbital make-up of the electronic states", "method": {"name": "r²SCAN, with Löwdin's projections of the states", "program": "our DFT code", "known_error": "In our tests on 61 crystals, our DFT code and VASP agreed within 0.05 eV on a centre and 1 point on a share nine times in ten, but another choice of orbitals often changes a share by 10 to 60% of itself, and typically moves a centre by 0.1 eV, or by 0.3 for an early metal's d and 0.7 for a metal's p."}, "notes": ["Our DFT code projects the states on free atoms' orbitals, made orthogonal by Löwdin's method, and our own script averages over energy, so counts and shares are approximate.", "A shell's centre is the mean energy of the middle 80% of its filled states, over all its element's atoms, and its marks are the means around their 10% and 90% points. Its count includes its share of the bonds, so a formally empty shell has one too.", "What a shell has below the lowest energy that is counted, as in the 2s bands of N, O and F, is left out, so its count can be short.", "Energies are from the valence-band top, and states are counted down to −12 eV, or −17 for Bi 6s and As 4s. A shell may have gaps between its marks, so its centre is a mean and needn't be a level. Weight in a distant band can pull a mark far out, and the centre too.", "The shares of the highest filled and the lowest empty state are means over any states that are degenerate with them. Those within 0.3 eV can differ, since a flatter band nearby can outweigh that state.", "The rest of the states lies in shells that aren't named, such as most elements' outer s, or in no orbital, as between the atoms. Most metals' empty p shells aren't projected on, so their neighbours' counts and shares take in part of that weight.", "These states are calculated without spin–orbit coupling, which would split Bi 6p.", "The remaining notes are on the crystal's structure and ground state.", "With spin–orbit coupling a gap in r²SCAN is usually too narrow, so it needn't be nearer the real one than the gap without."], "values": {"filled_shells": {"Bi 6s": {"electrons_per_atom": 1.7, "centre_eV": -7.84, "lower_mark_eV": -9.5, "upper_mark_eV": -1.0}, "Bi 6p": {"electrons_per_atom": 1.4, "centre_eV": -2.73, "lower_mark_eV": -4.2, "upper_mark_eV": -0.6}, "As 4s": {"electrons_per_atom": 0.5, "centre_eV": -8.2, "lower_mark_eV": -8.5, "upper_mark_eV": -7.9}, "As 4p": {"electrons_per_atom": 1.2, "centre_eV": -4.6, "lower_mark_eV": -5.2, "upper_mark_eV": -2.6}, "O 2p": {"electrons_per_atom": 5.2, "centre_eV": -2.1, "lower_mark_eV": -5.3, "upper_mark_eV": -0.4}}, "shares_within_0.3_eV_of_the_valence_band_top_percent": {"O 2p": 89, "Bi 6s": 5, "Bi 6p": 4, "the rest": 2}, "shares_within_0.3_eV_of_the_conduction_band_bottom_percent": {"Bi 6p": 63, "O 2p": 8, "As 4s": 3, "As 4p": 1, "Bi 6s": 1, "the rest": 25}, "shares_of_the_highest_filled_state_percent": {"O 2p": 78, "Bi 6s": 12, "Bi 6p": 8, "the rest": 2}, "shares_of_the_lowest_empty_state_percent": {"Bi 6p": 63, "O 2p": 6, "As 4s": 3, "the rest": 28}}, "structure": {"cell": {"a": 7.894, "b": 12.277, "c": 5.399}, "sites": [["Bi", "4c", 0, 0.0931, 0.25], ["Mg", "8g", 0.1952, 0.4081, 0.25], ["As", "4c", 0, 0.6982, 0.25], ["O", "8e", 0.1695, 0, 0], ["O", "8f", 0, 0.3825, 0.0051], ["O", "8g", 0.1759, 0.7729, 0.25]], "relaxed_in": "r²SCAN", "starting_structure": "a calculated one from the Materials Project"}, "ground_state": {"method": "r²SCAN", "program": "our DFT code", "energy_above_hull_meV_per_atom": 12, "magnetic_order": "none"}, "notes_on_the_results": {"notes": ["The remaining notes are on the crystal's structure and ground state.", "Without spin–orbit coupling, a wide gap in r²SCAN of an oxide of Bi is typically within about 10% of the measured edge of absorption."]}, "run_times": {"this_property": ["Our DFT code, r²SCAN single point with density of states (20 atoms, 80 k-points, 891-point k-mesh for the density of states): 30 s on 16 vCPUs (Intel Xeon)."]}}